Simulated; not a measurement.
{"series": "Selective deposition: each precursor on a layer of BuSH [butanethiol] on bare Ru(10-10)", "what_changes": "the precursor", "about": "These values are gathered from the members' own records, and the series may have further members that aren't given here. A pair of members is compared in the methods that have both. The methods disagree on it if two put it in opposite orders, each by more than any stated margin, and it's otherwise too close to tell if one is within that margin. Signs are counted likewise. A percentage is null where the mean size is within the margin. Agreement between methods doesn't show that they're right.", "quantities": [{"quantity": "the whole precursor's adsorption energy on the full layer, in eV", "methods_and_checks": ["Plane-wave PAW DFT on slabs in the DFT code. Learned potentials proposed the structures, r²SCAN+rVV10 converged them, and any other method is a single point on those. Energies have no zero-point terms. Each member has the fastest of its searched reactions, by transition-state theory at 250 °C and 10 Pa, so the sort can change along the series. A product can fall back until its by-product leaves, or until a further step uses it up, which is assumed to take a second. An H atom that splits off an arriving molecule on a metal is assumed not to return. The layer is one packing in a small periodic cell, on an ideal slab, and a missing molecule repeats in every cell. A real layer has a range of gaps, and boundaries and dirt, and can spread aside to make room. A co-reactant can also change it, as by hydrolysing a silane's remaining ligands. So these numbers don't say whether a real film grows. No barrier in a layer has been checked against a measurement. Forty cases on layers were searched again, from another seed and with twice the effort. In r²SCAN+rVV10, 76 bound states moved by 0.06 eV on average (5% of the binding), and three were lower by 0.2 to 0.9 eV. 126 reactions' tops moved by 0.15 eV (13% of their mean distance from the gas's level): 12 were lower by 0.2 to 1.3 eV, and 14 higher by 0.2 to 1.0. So the fastest rate at 250 °C moved over a hundredfold on 17 of 75 faces. Both searches share their potentials and their rules for sites, and can miss the same path. These are calculated steps on ideal slabs, and no forecast of whether or where a film grows, even where the methods agree. A rule that we built on such steps called 22 of 50 published cases of selective deposition rightly (44%), where always saying “no selectivity” gets 25."], "members": [{"member": "HfCl₄ [hafnium tetrachloride]", "r²SCAN+rVV10": -0.34, "rev-vdW-DF2": -0.3, "optB88-vdW": -0.46}, {"member": "MoO₂Cl₂ [dichlorodioxomolybdenum]", "r²SCAN+rVV10": -0.48, "rev-vdW-DF2": -0.41, "optB88-vdW": -0.52}]}, {"quantity": "the energy of the fastest reaction's top on the full layer, from the reactants, in eV", "methods_and_checks": ["Plane-wave PAW DFT on slabs in the DFT code. Learned potentials proposed the structures, r²SCAN+rVV10 converged them, and any other method is a single point on those. Energies have no zero-point terms. Each member has the fastest of its searched reactions, by transition-state theory at 250 °C and 10 Pa, so the sort can change along the series. A product can fall back until its by-product leaves, or until a further step uses it up, which is assumed to take a second. An H atom that splits off an arriving molecule on a metal is assumed not to return. The layer is one packing in a small periodic cell, on an ideal slab, and a missing molecule repeats in every cell. A real layer has a range of gaps, and boundaries and dirt, and can spread aside to make room. A co-reactant can also change it, as by hydrolysing a silane's remaining ligands. So these numbers don't say whether a real film grows. No barrier in a layer has been checked against a measurement. Forty cases on layers were searched again, from another seed and with twice the effort. In r²SCAN+rVV10, 76 bound states moved by 0.06 eV on average (5% of the binding), and three were lower by 0.2 to 0.9 eV. 126 reactions' tops moved by 0.15 eV (13% of their mean distance from the gas's level): 12 were lower by 0.2 to 1.3 eV, and 14 higher by 0.2 to 1.0. So the fastest rate at 250 °C moved over a hundredfold on 17 of 75 faces. Both searches share their potentials and their rules for sites, and can miss the same path. These are calculated steps on ideal slabs, and no forecast of whether or where a film grows, even where the methods agree. A rule that we built on such steps called 22 of 50 published cases of selective deposition rightly (44%), where always saying “no selectivity” gets 25."], "members": [{"member": "HfCl₄ [hafnium tetrachloride]", "note": "HfCl₄ → HfCl₃* + Cl*. Its top is a constrained structure, and no saddle. Somewhere on its path inhibitors have moved across the face, with no barrier calculated for that. Somewhere on its path other bonds changed too, or an inhibitor was pushed up.", "r²SCAN+rVV10": 2.61, "rev-vdW-DF2": 2.84, "optB88-vdW": 2.72}, {"member": "MoO₂Cl₂ [dichlorodioxomolybdenum]", "note": "MoO₂Cl₂ → MoO₂Cl* + Cl*. Its top is a constrained structure, and no saddle. Somewhere on its path inhibitors have moved across the face, with no barrier calculated for that. Somewhere on its path other bonds changed too, or an inhibitor was pushed up.", "rev-vdW-DF2": 1.36, "optB88-vdW": 1.18}]}, {"quantity": "the whole precursor's adsorption energy on the layer with one molecule missing, in eV", "methods_and_checks": ["Plane-wave PAW DFT on slabs in the DFT code. Learned potentials proposed the structures, r²SCAN+rVV10 converged them, and any other method is a single point on those. Energies have no zero-point terms. Each member has the fastest of its searched reactions, by transition-state theory at 250 °C and 10 Pa, so the sort can change along the series. A product can fall back until its by-product leaves, or until a further step uses it up, which is assumed to take a second. An H atom that splits off an arriving molecule on a metal is assumed not to return. The layer is one packing in a small periodic cell, on an ideal slab, and a missing molecule repeats in every cell. A real layer has a range of gaps, and boundaries and dirt, and can spread aside to make room. A co-reactant can also change it, as by hydrolysing a silane's remaining ligands. So these numbers don't say whether a real film grows. No barrier in a layer has been checked against a measurement. Forty cases on layers were searched again, from another seed and with twice the effort. In r²SCAN+rVV10, 76 bound states moved by 0.06 eV on average (5% of the binding), and three were lower by 0.2 to 0.9 eV. 126 reactions' tops moved by 0.15 eV (13% of their mean distance from the gas's level): 12 were lower by 0.2 to 1.3 eV, and 14 higher by 0.2 to 1.0. So the fastest rate at 250 °C moved over a hundredfold on 17 of 75 faces. Both searches share their potentials and their rules for sites, and can miss the same path. These are calculated steps on ideal slabs, and no forecast of whether or where a film grows, even where the methods agree. A rule that we built on such steps called 22 of 50 published cases of selective deposition rightly (44%), where always saying “no selectivity” gets 25."], "members": [{"member": "HfCl₄ [hafnium tetrachloride]", "r²SCAN+rVV10": -0.45, "rev-vdW-DF2": -0.37, "optB88-vdW": -0.57}, {"member": "MoO₂Cl₂ [dichlorodioxomolybdenum]", "note": "It binds more strongly beyond a barrier to its entry.", "r²SCAN+rVV10": -0.72, "rev-vdW-DF2": -0.63, "optB88-vdW": -0.81}]}, {"quantity": "the energy of the fastest reaction's top on the layer with one molecule missing, from the reactants, in eV", "methods_and_checks": ["Plane-wave PAW DFT on slabs in the DFT code. Learned potentials proposed the structures, r²SCAN+rVV10 converged them, and any other method is a single point on those. Energies have no zero-point terms. Each member has the fastest of its searched reactions, by transition-state theory at 250 °C and 10 Pa, so the sort can change along the series. A product can fall back until its by-product leaves, or until a further step uses it up, which is assumed to take a second. An H atom that splits off an arriving molecule on a metal is assumed not to return. The layer is one packing in a small periodic cell, on an ideal slab, and a missing molecule repeats in every cell. A real layer has a range of gaps, and boundaries and dirt, and can spread aside to make room. A co-reactant can also change it, as by hydrolysing a silane's remaining ligands. So these numbers don't say whether a real film grows. No barrier in a layer has been checked against a measurement. Forty cases on layers were searched again, from another seed and with twice the effort. In r²SCAN+rVV10, 76 bound states moved by 0.06 eV on average (5% of the binding), and three were lower by 0.2 to 0.9 eV. 126 reactions' tops moved by 0.15 eV (13% of their mean distance from the gas's level): 12 were lower by 0.2 to 1.3 eV, and 14 higher by 0.2 to 1.0. So the fastest rate at 250 °C moved over a hundredfold on 17 of 75 faces. Both searches share their potentials and their rules for sites, and can miss the same path. These are calculated steps on ideal slabs, and no forecast of whether or where a film grows, even where the methods agree. A rule that we built on such steps called 22 of 50 published cases of selective deposition rightly (44%), where always saying “no selectivity” gets 25."], "members": [{"member": "HfCl₄ [hafnium tetrachloride]", "note": "[C₄H₉S]* + HfCl₄ → Cl* + [C₄H₉S]HfCl₃, where the inhibitor's group is in square brackets. Its top is a constrained structure, and no saddle.", "r²SCAN+rVV10": 1.55, "rev-vdW-DF2": 1.92, "optB88-vdW": 1.86}, {"member": "MoO₂Cl₂ [dichlorodioxomolybdenum]", "note": "MoO₂Cl₂ → MoOCl₂* + O*. Its top is a constrained structure, and no saddle. Somewhere on its path inhibitors have moved across the face, with no barrier calculated for that.", "r²SCAN+rVV10": 0.22, "rev-vdW-DF2": 0.64, "optB88-vdW": 0.42}]}]}